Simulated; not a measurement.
{"film": "amorphous In–W oxide (In:W = 5:1)", "defect": "one H in an oxygen vacancy", "series": "Single H atoms in oxygen vacancies in amorphous In–W oxide (In:W = 5:1), from site to site", "method": "Plane-wave PAW DFT in our DFT code, at the one k-point (¼, ¼, ¼) and at the film's own fixed lattice. r²SCAN found the structures, with the middle of a smooth cutoff at 330 eV in the searches and then at 540 eV. HSE06, DD-PBE0 and HISS are single points at those structures, at 510 eV. DD-PBE0 has 1/ε∞ = 0.258 of exact exchange, by the film's calculated ε∞, and HISS is a double range-separated hybrid. An even number of electrons was relaxed without spin, and then tested for a lower magnetic state in r²SCAN, but in the hybrids' single points only at saddles with a narrow gap, and where W has about a fifth or more of r²SCAN's highest filled level. \"HSE06, relaxed\" is no single point, but has each structure converged again in HSE06. At each charge DFT relaxed starting structures about the site, and for a full shell that stayed there a learned potential proposed more. The lowest form at the site was taken, which needn't be the lowest in the cell. Where hops were searched, it then settled, step by step, into any lower minimum that it reaches with its electrons kept, either over less than 0.2 eV or, if that minimum is no hop away, by a way no higher than its lowest hop. Values are for the settled form unless they say otherwise. No search was made for single electrons on one or two W ions, which r²SCAN may not hold. Only forms with the H on metal were searched, and a hydroxyl beside trapped electrons may lie lower, as one did by 1.1 eV in r²SCAN in a cell of amorphous SnO₂. Further electrons count as the defect's if a metal within 4.2 Å of the H has a good share of them, so their trap may be a new bond beside it. Some starts at −1 moved metals, an O or the H by 1 to 3 Å to make room for one, and how fast such a form arises is unknown. The learned potential followed up only the first round of those starts, and only where that gave a new or lower form. A formation energy has the Fermi level at the conduction edge, counts O from ½O₂ and H from ½H₂ at rest, and has Kumagai and Oba's correction for a charge's images. A level (q/q′) is the Fermi level at which those charges tie. Levels are counted from the same method's conduction edge in the perfect cell, with its atoms at rest, so a negative one is in the gap and a positive one in the band. That edge is at Γ, from a 2×2×2 mesh. Electrons that spread over more than a quarter of the atoms are the band's, and give no value. Atoms' shares and charges, lengths and harmonic wavenumbers are r²SCAN's. A free energy adds the ideal gas and three modes for each atom that comes or goes, and no other change in the film's vibrations or edges. To see whether the glass itself had relaxed, each full shell's form was undone, with any missing O put back in the best of up to 25 holes. A form one hop away wasn't, and may include such a gain. It's the end of one of the lowest few hops, and others may end lower. A metal counts as bonded to O and to H within 2.65 and 2.45 Å for In and 2.55 and 2.25 Å for W. A bond to O is broken or made if it passes that by 0.15 Å on both sides. Coordinates are in Å from the O, the vacant site, the H or the middle of two H.", "film's_making": "The film is modelled by 6 cubic and periodic cells of 165 atoms, with no surface and no hydrogen of their own. They're fully oxidised (In at +3, W at +6), so no cation dopes them, and they have no carriers. A learned potential cooled each from a melt, at 30 K/ps from 1,900 to 700 K, at no pressure. Its cations began mixed at random, and cells so small can't show whether they would separate. r²SCAN relaxed the cells to zero pressure, though a cube keeps a shear stress, mostly of 1 to 2 GPa, and aged them: it put a vacancy (neutral, and +2) or a proton at each O, or a hydride beside each metal atom, relaxed, undid that and relaxed again, and kept forms that were over 0.04 eV lower with no O–O or metal–metal bond. A wider search can still find lower ones. A sputtered or ALD film isn't made so, and its structure may differ.", "known_errors": "A random sample of defects was repeated, across some tens of amorphous oxides of In or Sn with various other cations. At the same structures, 34 r²SCAN levels differed in VASP by 0.03 eV, and 70 formation energies by 0.05 (root mean squares; 2 and 4% of the gap). From each method's conduction edge, 136 levels lay on average 0.53 eV higher in r²SCAN than in the RPA with G₀W₀'s edge, and 0.38 higher in HSE06 (20 and 14% of G₀W₀'s gap). DD-PBE0's and HISS's differed from the RPA's by 2 and 4% of it (root mean squares), though their gaps are 19 and 23% wider. None of those was a one-electron level, or that of a hydroxyl's own search. The following tests are of the same methods in amorphous In–Ga–Zn oxides, and not in this film. At 34 sites r²SCAN's search was repeated with twice the effort and another seed. Of their 60 forms, 49 kept their energy within 0.05 eV. Seven came out lower, by up to 0.4 eV (about 30% of r²SCAN's gap), and four higher, by up to 0.75. Forms in five compositions were relaxed again in cells eight times as large, in r²SCAN at the lower cutoff and with no new search. Some bare vacancies then gave their electrons to the band, and fell by 0.4 to 1.5 eV (30% of r²SCAN's gap or more), so the small cell can hold forms that a film wouldn't. They were all three neutral ones whose filled level lay within 0.3 eV of the conduction edge, three of 13 from there to 0.7, and seven of nine at +1 within 0.6, but none of 13 deeper forms. With electrons kept at the defect, 39 levels moved by 0.05 eV (root mean square; 4% of that gap), and 81 formation energies by 0.06, but 20 others, in which more than five atoms move over 0.5 Å, by 0.18 (15%). Those tests were made before starts that rearrange the film were added at −1. With about twice the starts, that form's energy then stayed within 0.05 eV at 11 of 16 sites, fell at two, by up to 0.7 eV (about half of r²SCAN's gap), and rose at three, by up to 0.5. In cells eight times as large, 20 forms with two electrons trapped beside one H were relaxed again too. Five of the nine whose filled level lay over r²SCAN's conduction edge or within 0.3 eV of it gave them to the band, but none of 11 deeper ones. With their electrons kept, their levels moved by 0.05 eV (root mean square; 3% of r²SCAN's gap).", "lab_check": "Nothing that this method gives for defects in this film has been checked against measurements. Against six measured amorphous oxides with Sn or Mg, HSE06's gaps were on average 31% too narrow, and HISS's and DD-PBE0's 12 and 15% off (root mean squares). What follows is of the same method in oxides of In, Ga and Zn alone. We found no measured thermodynamic level or formation energy of this defect in an amorphous film, so those and their trends with composition are unchecked. In crystalline ZnO, r²SCAN makes H on an O site a shallow donor, as is observed. Five of hydrogen's harmonic wavenumbers in crystalline ZnO and In₂O₃ were 5.3% from measured ones in r²SCAN (root mean square, with the stretches' anharmonicity taken out), which just misses our bar of 5%. This defect's two were 8% low and 5% high. HSE06's gap of amorphous InGaZnO₄ is 21% under measured ones, and DD-PBE0's and HISS's are 8 to 9% over.", "cell": {"atoms": "In50 W10 O105", "side_Å": 13.16, "film's_density_g/cm³": 6.73}, "site": "cell 4, site 128 (In4), an O that was chosen at random, apart from its cell's others, but its defect then led to a lower form of the cell, in which it needn't be a typical one", "that_O_in_the_perfect_film": {"its_metals_(and_how_many_O_each_has)": "In at 2.03 Å (5 O), In at 2.18 Å (6 O), In at 2.27 Å (6 O), In at 2.41 Å (6 O)", "electron's_potential_energy_over_the_mean_at_O_eV": -0.08}, "cell's_gap_eV": {"r²SCAN": 1.86, "DD-PBE0": 3.64, "HISS": 3.73}, "calculated_static_permittivity_in_the_correction": 15.1, "level_(+1/−1)_from_the_conduction_edge_eV": {"r²SCAN": 0.53, "DD-PBE0": -0.06, "HISS": 0.01}, "that_level_with_the_lower_forms_one_hop_away_eV": {"r²SCAN": 1.08, "DD-PBE0": 0.51, "HISS": 0.5}, "those_methods_agree_on_it": false, "notes": ["Adding this defect and undoing it lowered the cell by 0.48 eV in r²SCAN, so the search began again from the lower cell, in which the chosen O may have moved, and all values are counted from that.", "At charge −1, a start whose charge was trapped further off, and so doesn't count as this defect's, lay 0.1 eV lower in the search.", "At charge −1, a start in which the vacancy or its H went to another place or bonding lay 0.5 eV lower in the search.", "In DD-PBE0, the other charge is the stable one after that hop.", "HSE06's relaxation of the perfect film moved an atom by 0.6 Å, so its formation energies may include a change of the film's own."], "note_on_the_runs": "A run of rough relaxations has up to four, with the time of all and the steps of the longest.", "run_times": ["rough r²SCAN relaxations of a search, in our DFT code, 90 runs (165 atoms): 79 to 3,666 s each on 4 vCPUs (AMD EPYC, Intel Xeon).", "relaxations with a learned potential, and not DFT, 4 runs (165 atoms): 7 to 9 s each on one shared H100.", "r²SCAN relaxation and single point, in our DFT code, 5 runs (165 atoms): 321 to 498 s each on 8 vCPUs (AMD EPYC, AMD EPYC 9755, Intel Xeon).", "single points in HSE06, DD-PBE0, HISS, with the search for lower states, in our DFT code, 3 runs (165 atoms): 45 to 49 s each on one H100.", "HSE06 relaxation and single point, in our DFT code, 3 runs (165 atoms): 26 to 32 s each on one H100.", "r²SCAN force constants by finite differences, in our DFT code, 3 runs (165 atoms): 259 to 889 s each on 8 vCPUs (AMD EPYC 9755, Intel Xeon).", "the molecule O₂ in each method, in our DFT code (2 atoms): 322 s on 8 vCPUs (Intel Xeon).", "the molecule H₂ in each method, in our DFT code (2 atoms): 44 s on one H200.", "single points in r²SCAN, HSE06, DD-PBE0, HISS, with the search for lower states, in our DFT code (165 atoms): 136 s on one H100.", "single points in HSE06, with the search for lower states, in our DFT code (165 atoms): 40 s on one H100."]}